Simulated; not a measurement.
{"material": "amorphous Y₀.₈Si₀.₂O₁.₆ on monolayer WS₂", "family": "amorphous insulators on monolayer channels", "design": {"channel": "WS2", "host": "Y", "guest": "Si", "share": 0.2, "nitrogen": 0}, "what": "one periodic stack of amorphous Y₀.₈Si₀.₂O₁.₆ and monolayer WS₂, with two interfaces", "formula": "W12Y36H8O76S24Si9", "method": "A stack is periodic, with one perfect trigonal prismatic sheet of 12 formula units between the two faces of a film of the insulator. The film was melted and quenched alone by the learned potential PET-MAD, with every mass set to 25 u, and four hydrogens on each face, which extra anions balance (two H₂O in an oxide). Restraints kept it within 21 Å, the anions apart, and each hydrogen on an anion near its face. That potential, with D3's dispersion, laid the sheet on the film and set the stack's height. Then r²SCAN+rVV10 relaxed its atoms for up to about eight steps at Γ, and r²SCAN at one other k-point lined up the sheet and the film's middle by the potentials at their atoms. The insulator's edges are medians over 6 cells of the glass alone, which PET-MAD quenched and r²SCAN relaxed. They are from PBE0 with 1/ε∞ of exact exchange, in one snapshot of PET-MAD's zero-point and 300 K vibrations. The sheet is cut from the 2H crystal, as r²SCAN+rVV10 relaxes that. Its edges are the free sheet's in HSE06, each moved as spin–orbit coupling moves r²SCAN's. The code is our DFT code, but for the crystal, the spin–orbit shifts and the glass's ε∞, which are VASP's.", "check_against_measurements": {"summary": "This method failed its check, against 20 barriers for holes by photoemission on MoS₂ and WS₂ of one or more layers. A change of insulator was 1.31 eV off (root mean square), where 0.5 was allowed and predicting no change gives 1.28. The values were 1.0 eV off, and the worst, one each of TiO₂ and ZnO, 2.5 eV. Three changes of channel on silica were 0.95 eV off, against 0.57. Six conduction edges by internal photoemission were from 0.4 eV too low to 1.4 eV too high. These figures are from before hydrogen was tethered to the anions in the melt. The channel's gap, which the barrier for electrons subtracts, is unchecked, as are the density, the permittivity and the bonds.", "properties": {}}, "caveats": ["The barriers rest on the dipoles of the film's faces, which the potential and the assumed amount of hydrogen set, and the standard errors leave that out. The potential feels no long-range field, and nothing keeps a film unpolarised. So a stack's barriers are for the film's middle, between faces whose own can differ by 2 eV. An insulator that is grown on a sheet may meet it quite differently, and its screening of the sheet's gap isn't included.", "A stack has a gap if r²SCAN gives it over 0.3 eV at its one k-point. The others are averaged in, and the mean is unsound if they are the majority.", "By our own rule, a cell is partly crystallised if its cations' strongest Bragg peak is over half a perfect crystal's. Glassy ones have 0.15 to 0.4 of it, and some lie between.", "The hybrid's gaps of these glasses can miss those of real films by about 2 eV either way. Silica's is 9.9 eV against a measured 8.9 (Afanas'ev and Stesmans, 2000).", "The quick quench leaves defects in some films, such as molecules of water, or silicon with under four anions."], "against_photoemission": "This very pair wasn't compared. In the check's Y₂O₃ on monolayer WS₂, the barrier for holes is 1.40 eV below one group's measured value. This design may miss by another amount.", "this_stack": {"electron_barrier_ev": 2.896, "hole_barrier_ev": 1.285, "r2scan_gap_at_one_k_point_ev": 1.89}, "mean_of_all_stacks": {"electron_barrier_ev": 3.107, "hole_barrier_ev": 1.074, "percent_with_a_gap": 100.0}, "partly_crystallised": false, "strongest_bragg_peak_of_the_cations": 0.253, "closest_pair_across_without_hydrogen": {"atoms": "S–O", "angstrom": 2.73}, "hydrogens_on_no_anion": 0, "quench_ps": 14.4, "structure_from_learned_potential": {"lattice_angstrom": [[10.97, 0.0, 0.0], [-5.485, 9.5, 0.0], [0.0, 0.0, 25.326]], "sites_fractional": [["W", 0.1756, 0.637, 0.0682], ["S", 0.8442, 0.3053, 0.0052], ["S", 0.8429, 0.3059, 0.1282], ["W", 0.3434, 0.9713, 0.0677], ["S", 0.0115, 0.6382, 0.0053], ["S", 0.0085, 0.6392, 0.1289], ["W", 0.1788, 0.1381, 0.0658], ["S", 0.8437, 0.8055, 0.0041], ["S", 0.8408, 0.8021, 0.1269], ["W", 0.3435, 0.4716, 0.0676], ["S", 0.0082, 0.1373, 0.0054], ["S", 0.0129, 0.1353, 0.1254], ["W", 0.5095, 0.8046, 0.0677], ["S", 0.1768, 0.4709, 0.006], ["S", 0.1755, 0.4692, 0.1298], ["W", 0.5111, 0.3058, 0.0672], ["S", 0.178, 0.9713, 0.0048], ["S", 0.1756, 0.9715, 0.1284], ["W", 0.6758, 0.6373, 0.0655], ["S", 0.3462, 0.3073, 0.006], ["S", 0.3427, 0.3039, 0.1289], ["W", 0.8425, 0.9697, 0.0664], ["S", 0.5076, 0.6384, 0.0052], ["S", 0.5113, 0.6385, 0.1286], ["W", 0.6769, 0.1391, 0.0668], ["S", 0.3416, 0.8036, 0.0071], ["S", 0.3435, 0.8053, 0.1296], ["W", 0.8432, 0.4723, 0.0667], ["S", 0.5085, 0.1373, 0.006], ["S", 0.5114, 0.1393, 0.1287], ["W", 0.0092, 0.8041, 0.0665], ["S", 0.6765, 0.4698, 0.004], ["S", 0.6773, 0.4737, 0.1284], ["W", 0.0097, 0.3045, 0.0671], ["S", 0.6757, 0.9711, 0.0054], ["S", 0.678, 0.9728, 0.1288], ["O", 0.6314, 0.0536, 0.326], ["Y", 0.5501, 0.523, 0.3667], ["O", 0.5952, 0.2551, 0.6675], ["Y", 0.1553, 0.1952, 0.5471], ["Y", 0.8276, 0.4869, 0.3144], ["Si", 0.7616, 0.6898, 0.8093], ["Si", 0.3243, 0.8928, 0.5614], ["Y", 0.7015, 0.3517, 0.8685], ["O", 0.4605, 0.0256, 0.5341], ["Y", 0.9803, 0.5923, 0.7883], ["O", 0.6375, 0.5777, 0.456], ["O", 0.1991, 0.9987, 0.4515], ["Y", 0.6015, 0.1055, 0.728], ["O", 0.1852, 0.7764, 0.7512], ["O", 0.7143, 0.0687, 0.5868], ["O", 0.1229, 0.1565, 0.2664], ["Y", 0.8233, 0.8054, 0.3066], ["O", 0.0406, 0.1252, 0.6261], ["O", 0.5666, 0.6692, 0.5808], ["O", 0.6689, 0.3006, 0.493], ["O", 0.8984, 0.3204, 0.2999], ["O", 0.3497, 0.7676, 0.5821], ["Y", 0.3069, 0.4584, 0.7697], ["O", 0.0725, 0.6833, 0.6327], ["O", 0.9043, 0.4064, 0.5871], ["Y", 0.7783, 0.8081, 0.4325], ["O", 0.2688, 0.4436, 0.5468], ["O", 0.3866, 0.5684, 0.412], ["Y", 0.0936, 0.7993, 0.3793], ["O", 0.68, 0.579, 0.282], ["O", 0.8189, 0.1821, 0.708], ["Y", 0.9075, 0.2308, 0.6272], ["O", 0.6401, 0.7687, 0.3598], ["Y", 0.3586, 0.8439, 0.8191], ["O", 0.1358, 0.7743, 0.85], ["Y", 0.2338, 0.6618, 0.6928], ["O", 0.1834, 0.8094, 0.5234], ["O", 0.3837, 0.2683, 0.535], ["O", 0.9475, 0.9851, 0.3813], ["O", 0.9308, 0.1229, 0.8522], ["O", 0.6858, 0.9502, 0.4473], ["O", 0.1618, 0.4714, 0.6356], ["Y", 0.8531, 0.1284, 0.366], ["O", 0.7745, 0.5727, 0.8444], ["O", 0.963, 0.759, 0.4649], ["O", 0.8846, 0.3854, 0.8261], ["Y", 0.965, 0.2813, 0.7772], ["O", 0.3045, 0.2519, 0.6413], ["Y", 0.8454, 0.5203, 0.6366], ["Y", 0.1672, 0.9677, 0.2597], ["O", 0.1094, 0.4948, 0.7501], ["O", 0.6795, 0.1532, 0.9016], ["O", 0.0179, 0.768, 0.2963], ["Y", 0.5853, 0.7826, 0.7462], ["O", 0.4753, 0.8648, 0.8942], ["Si", 0.0256, 0.3071, 0.4766], ["O", 0.6566, 0.3, 0.269], ["O", 0.5044, 0.0661, 0.4112], ["O", 0.6057, 0.2702, 0.7868], ["O", 0.3903, 0.3254, 0.3185], ["O", 0.4003, 0.3113, 0.7707], ["O", 0.8168, 0.6727, 0.3734], ["O", 0.2752, 0.7653, 0.3832], ["O", 0.1385, 0.263, 0.7192], ["Y", 0.7942, 0.4992, 0.4424], ["Y", 0.6097, 0.4226, 0.7261], ["Y", 0.5089, 0.8748, 0.3866], ["O", 0.3693, 0.048, 0.7883], ["O", 0.8855, 0.2449, 0.4403], ["Y", 0.5002, 0.1727, 0.333], ["O", 0.4937, 0.8922, 0.6908], ["Si", 0.0983, 0.8837, 0.4946], ["Y", 0.707, 0.9759, 0.8683], ["O", 0.9667, 0.2291, 0.5338], ["Y", 0.7287, 0.1593, 0.2517], ["O", 0.0622, 0.9593, 0.5424], ["O", 0.6114, 0.512, 0.644], ["O", 0.7224, 0.8022, 0.8333], ["Y", 0.4094, 0.4635, 0.4803], ["O", 0.094, 0.4769, 0.477], ["O", 0.4636, 0.2482, 0.8697], ["Y", 0.7121, 0.1254, 0.5019], ["O", 0.2897, 0.9733, 0.6084], ["Si", 0.6833, 0.6762, 0.623], ["O", 0.3977, 0.0491, 0.2501], ["Si", 0.9605, 0.0686, 0.2426], ["Si", 0.1542, 0.1681, 0.6754], ["Si", 0.101, 0.1879, 0.8572], ["O", 0.3983, 0.3086, 0.4198], ["Y", 0.1284, 0.9368, 0.7752], ["Y", 0.445, 0.17, 0.4658], ["Y", 0.5713, 0.8664, 0.6164], ["O", 0.9396, 0.1913, 0.2152], ["O", 0.0946, 0.3031, 0.3559], ["O", 0.1295, 0.0155, 0.6944], ["Y", 0.4602, 0.1961, 0.6015], ["O", 0.6049, 0.9717, 0.7946], ["O", 0.2299, 0.5703, 0.2974], ["O", 0.1523, 0.0941, 0.8269], ["O", 0.2407, 0.0227, 0.3397], ["O", 0.8372, 0.7094, 0.603], ["O", 0.8357, 0.0179, 0.287], ["O", 0.1415, 0.2596, 0.4616], ["O", 0.1688, 0.2111, 0.9166], ["O", 0.7008, 0.7981, 0.6643], ["O", 0.6303, 0.6085, 0.7664], ["O", 0.9499, 0.9227, 0.2255], ["O", 0.8356, 0.5108, 0.7197], ["O", 0.9114, 0.7679, 0.7779], ["Si", 0.4373, 0.2118, 0.8082], ["Y", 0.1779, 0.5381, 0.3899], ["Y", 0.1288, 0.5508, 0.5638], ["O", 0.159, 0.3412, 0.8298], ["O", 0.9782, 0.5538, 0.3851], ["Y", 0.0999, 0.3549, 0.2737], ["Y", 0.0564, 0.8729, 0.6246], ["O", 0.6636, 0.385, 0.374], ["O", 0.4067, 0.5973, 0.6949], ["O", 0.391, 0.6809, 0.7904], ["Y", 0.1886, 0.173, 0.3806], ["Y", 0.3679, 0.4793, 0.6237], ["H", 0.4436, 0.1067, 0.2196], ["H", 0.6353, 0.529, 0.25], ["H", 0.2683, 0.6681, 0.2896], ["H", 0.3751, 0.3196, 0.281], ["H", 0.2584, 0.2142, 0.9125], ["H", 0.4316, 0.8082, 0.9249], ["H", 0.107, 0.7798, 0.8854], ["H", 0.5847, 0.0985, 0.9151]]}, "structure_after_r2scan": {"lattice_angstrom": [[10.97, 0.0, 0.0], [-5.485, 9.5, 0.0], [0.0, 0.0, 25.326]], "sites_fractional": [["W", 0.1671, 0.5838, 0.0679], ["S", 0.8356, 0.2515, 0.0045], ["S", 0.8328, 0.2525, 0.1278], ["W", 0.334, 0.9173, 0.0678], ["S", 0.0024, 0.5854, 0.0051], ["S", 0.999, 0.5833, 0.1291], ["W", 0.1676, 0.0837, 0.0664], ["S", 0.8344, 0.7507, 0.0047], ["S", 0.8327, 0.7492, 0.1291], ["W", 0.3339, 0.4177, 0.0673], ["S", 0.9984, 0.0817, 0.0051], ["S", 0.0022, 0.084, 0.1269], ["W", 0.5007, 0.7509, 0.0675], ["S", 0.1677, 0.4186, 0.0054], ["S", 0.1667, 0.4164, 0.1297], ["W", 0.5015, 0.2511, 0.067], ["S", 0.1678, 0.9167, 0.005], ["S", 0.1669, 0.9179, 0.1295], ["W", 0.6672, 0.584, 0.0665], ["S", 0.3356, 0.2519, 0.0057], ["S", 0.334, 0.2502, 0.1291], ["W", 0.8339, 0.9162, 0.0672], ["S", 0.4996, 0.5843, 0.0051], ["S", 0.5015, 0.5842, 0.1292], ["W", 0.6679, 0.085, 0.0662], ["S", 0.3332, 0.75, 0.0062], ["S", 0.3343, 0.7508, 0.1299], ["W", 0.8337, 0.418, 0.0661], ["S", 0.4991, 0.083, 0.0053], ["S", 0.5028, 0.0852, 0.129], ["W", 0.0002, 0.7508, 0.0672], ["S", 0.6667, 0.4171, 0.004], ["S", 0.6681, 0.4182, 0.1287], ["W", 0.0008, 0.2508, 0.0668], ["S", 0.6674, 0.917, 0.0049], ["S", 0.6685, 0.9191, 0.1291], ["O", 0.6471, 0.0742, 0.3338], ["Y", 0.5615, 0.5355, 0.3733], ["O", 0.623, 0.2795, 0.6623], ["Y", 0.1548, 0.2075, 0.5297], ["Y", 0.8299, 0.5019, 0.3151], ["Si", 0.7539, 0.6969, 0.8076], ["Si", 0.3269, 0.9196, 0.564], ["Y", 0.703, 0.3604, 0.8617], ["O", 0.4653, 0.0554, 0.5392], ["Y", 0.9754, 0.6046, 0.7816], ["O", 0.6607, 0.5954, 0.4587], ["O", 0.2063, 0.0634, 0.4667], ["Y", 0.6145, 0.1227, 0.7216], ["O", 0.1787, 0.7923, 0.7452], ["O", 0.7199, 0.0731, 0.5842], ["O", 0.1344, 0.1705, 0.2711], ["Y", 0.8285, 0.8178, 0.3089], ["O", 0.1053, 0.1955, 0.6184], ["O", 0.5573, 0.6662, 0.572], ["O", 0.6712, 0.3239, 0.4997], ["O", 0.9216, 0.3734, 0.2851], ["O", 0.3499, 0.7906, 0.5815], ["Y", 0.3079, 0.4727, 0.7679], ["O", 0.0682, 0.6897, 0.6299], ["O", 0.9093, 0.4152, 0.5847], ["Y", 0.7955, 0.8202, 0.435], ["O", 0.2582, 0.4594, 0.5417], ["O", 0.408, 0.6242, 0.425], ["Y", 0.0959, 0.804, 0.3787], ["O", 0.68, 0.5889, 0.2853], ["O", 0.8294, 0.1926, 0.7025], ["Y", 0.9208, 0.2448, 0.6215], ["O", 0.6512, 0.7834, 0.3635], ["Y", 0.3548, 0.8603, 0.8126], ["O", 0.1325, 0.7895, 0.8443], ["Y", 0.2372, 0.6755, 0.6901], ["O", 0.1935, 0.8439, 0.5225], ["O", 0.3878, 0.3036, 0.5429], ["O", 0.9599, 0.9927, 0.3816], ["O", 0.9256, 0.1347, 0.8467], ["O", 0.7119, 0.9729, 0.4469], ["O", 0.1609, 0.488, 0.6344], ["Y", 0.8546, 0.1234, 0.3756], ["O", 0.77, 0.5817, 0.8428], ["O", 0.9879, 0.7935, 0.4606], ["O", 0.8812, 0.3954, 0.8181], ["Y", 0.969, 0.2941, 0.772], ["O", 0.3433, 0.2717, 0.6631], ["Y", 0.8325, 0.5153, 0.6341], ["Y", 0.1786, 0.9856, 0.2659], ["O", 0.1085, 0.5102, 0.747], ["O", 0.6842, 0.1672, 0.9017], ["O", 0.0242, 0.7821, 0.2972], ["Y", 0.5834, 0.7916, 0.7404], ["O", 0.4693, 0.8799, 0.8889], ["Si", 0.005, 0.3279, 0.4751], ["O", 0.6515, 0.3019, 0.2741], ["O", 0.5109, 0.0759, 0.4243], ["O", 0.6, 0.2779, 0.7803], ["O", 0.3981, 0.3384, 0.3262], ["O", 0.3983, 0.3276, 0.7752], ["O", 0.8244, 0.6802, 0.3739], ["O", 0.2811, 0.7767, 0.3814], ["O", 0.1421, 0.2786, 0.719], ["Y", 0.8112, 0.5012, 0.4447], ["Y", 0.5907, 0.4284, 0.7207], ["Y", 0.5115, 0.8729, 0.3944], ["O", 0.3601, 0.0591, 0.7835], ["O", 0.8641, 0.2727, 0.4387], ["Y", 0.5088, 0.175, 0.3402], ["O", 0.5007, 0.9061, 0.686], ["Si", 0.1041, 0.9159, 0.4975], ["Y", 0.7021, 0.9873, 0.8625], ["O", 0.9568, 0.2349, 0.5291], ["Y", 0.7478, 0.1805, 0.2576], ["O", 0.041, 0.9648, 0.5457], ["O", 0.6002, 0.5082, 0.6361], ["O", 0.7131, 0.8072, 0.8333], ["Y", 0.4445, 0.5195, 0.4914], ["O", 0.0688, 0.4973, 0.4781], ["O", 0.4691, 0.2463, 0.8677], ["Y", 0.7, 0.135, 0.5014], ["O", 0.2839, 0.9933, 0.6107], ["Si", 0.6731, 0.6717, 0.6154], ["O", 0.4048, 0.0648, 0.2545], ["Si", 0.9722, 0.0833, 0.247], ["Si", 0.1728, 0.1893, 0.6766], ["Si", 0.0949, 0.2005, 0.8557], ["O", 0.3979, 0.3479, 0.4284], ["Y", 0.12, 0.9496, 0.774], ["Y", 0.4571, 0.2093, 0.4698], ["Y", 0.5712, 0.8727, 0.6114], ["O", 0.9539, 0.2005, 0.215], ["O", 0.0855, 0.313, 0.3533], ["O", 0.1066, 0.0242, 0.6921], ["Y", 0.4657, 0.2202, 0.604], ["O", 0.6044, 0.985, 0.7893], ["O", 0.2683, 0.5798, 0.3041], ["O", 0.1493, 0.1034, 0.8303], ["O", 0.2491, 0.0368, 0.3472], ["O", 0.8293, 0.7058, 0.5977], ["O", 0.8475, 0.0392, 0.2912], ["O", 0.1156, 0.2831, 0.4515], ["O", 0.1479, 0.2261, 0.9181], ["O", 0.6923, 0.7939, 0.6572], ["O", 0.6231, 0.6166, 0.7644], ["O", 0.9575, 0.9355, 0.2296], ["O", 0.8222, 0.5294, 0.717], ["O", 0.9037, 0.781, 0.7763], ["Si", 0.4357, 0.2203, 0.806], ["Y", 0.1874, 0.55, 0.3934], ["Y", 0.1297, 0.5721, 0.5634], ["O", 0.1584, 0.3539, 0.8281], ["O", 0.9883, 0.5642, 0.3824], ["Y", 0.1136, 0.3758, 0.2735], ["Y", 0.0465, 0.8731, 0.6251], ["O", 0.6649, 0.3906, 0.3797], ["O", 0.4075, 0.6008, 0.6899], ["O", 0.3856, 0.6984, 0.7817], ["Y", 0.196, 0.1966, 0.3813], ["Y", 0.3434, 0.4637, 0.6213], ["H", 0.4721, 0.1493, 0.2361], ["H", 0.627, 0.5363, 0.255], ["H", 0.2994, 0.6776, 0.2982], ["H", 0.3897, 0.3333, 0.2883], ["H", 0.2336, 0.2213, 0.9184], ["H", 0.4246, 0.8203, 0.9189], ["H", 0.1043, 0.7984, 0.8794], ["H", 0.5857, 0.1163, 0.9115]]}, "definitions": "The barrier for holes is the channel's valence edge less the insulator's, and that for electrons is the insulator's conduction edge less the channel's. By our own rule, the glass's valence edge passes over one filled level for every 20 anions, which in oxides usually puts it 0.2 to 0.7 eV under the highest, and with nitrogen can put it further. Its conduction edge passes over up to as many empty levels that are spread over fewer than ten atoms.", "run_times": ["r²SCAN and HSE06 on the channel in our DFT code, 2 runs (3 to 12 atoms): 22 to 28 s each on 16 vCPUs (AMD EPYC, Intel Xeon).", "melt, quench and vibrations of the glass with PET-MAD, 6 runs (104 atoms): 2,905 to 3,006 s each on 4 vCPUs (AMD EPYC).", "r²SCAN relaxation of the glass in our DFT code, 6 runs (104 atoms): 149 to 583 s each on 16 vCPUs (AMD EPYC, Intel Xeon).", "levels of the glass in our DFT code, once with HSE06 and twice with dielectric-dependent PBE0, 6 runs (104 atoms): 224 to 432 s each on 16 vCPUs (AMD EPYC, Intel Xeon).", "melt and quench of the film with PET-MAD, 16 runs (129 atoms): 1,151 to 1,477 s each on 4 vCPUs (AMD EPYC, Intel Xeon).", "relaxation of the sheet on the film with PET-MAD and D3, 16 runs (165 atoms): 363 to 841 s each on 4 vCPUs (AMD EPYC).", "r²SCAN+rVV10 relaxation of the stack in our DFT code, 16 runs (165 atoms): 59 to 158 s each on 16 vCPUs (AMD EPYC, Intel Xeon)."]}